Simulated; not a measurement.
{"formula": "CsRbNbF6", "space_group": "P-31c", "property": "refractive index and optical absorption", "method": {"name": "r²SCAN by independent particles, moved to HSE06's gap, without excitons, local fields, phonons or spin–orbit coupling", "program": "dft", "known_error": "We have no test on magnets, and in our tests on 54 other crystals with direct gaps over 1.2 eV, it missed the refractive index measured below the gap by 3% on average."}, "notes": ["The onsets share the error of HSE06's gap. In our one test on a magnet of a 4d or 5d metal HSE06's gap was about 2 eV wider than the measured one, and in 44 magnetic insulators of 3d metals it missed by 0.7 eV on average.", "The remaining notes are on the crystal's structure and ground state.", "r²SCAN can choose the wrong magnetic order, or give one to a crystal that really has none."], "caution": "Some of these results are doubtful; see the notes after them.", "structure": {"cell": {"a": 6.942, "c": 9.108}, "sites": [["Cs", "2b", 0, 0, 0], ["Rb", "2c", "1/3", "2/3", 0.25], ["Nb", "2d", "2/3", "1/3", 0.25], ["F", "12i", 0.0871, 0.4223, 0.6376]], "relaxed_in": "r²SCAN", "starting_structure": "a calculated one from the Alexandria database"}, "values": {"refractive_index_at_long_wavelengths": 1.46, "electronic_permittivity": 2.14, "refractive_index_at_589_nm": 1.47, "refractive_index_at_589_nm_by_polarisation": {"across c": 1.48, "along c": 1.47}, "birefringence_at_long_wavelengths": 0.012, "birefringence_at_589_nm": 0.013, "abbe_number": null, "onset_of_direct_absorption_at_1_per_μm_eV": 5.39, "onset_above_band_gap_eV": 2.9, "onset_of_direct_absorption_at_10_per_μm_eV": 8.15, "direct_absorption_at_589_nm_per_μm": 0, "efficiency_of_an_ideal_solar_cell_0.5_μm_thick_by_direct_absorption_percent": 0.4}, "ground_state": {"method": "r²SCAN", "program": "dft", "energy_above_hull_meV_per_atom": 41, "magnetic_order": "ferromagnetic", "kind_of_order_is_decided_in_this_method": false}, "notes_on_the_results": {"notes": ["Every transition is moved up by 1.51 eV, which makes the least direct gap 2.50 eV, as in HSE06. That is also its band gap, to within 0.02 eV.", "The transition across r²SCAN's least direct gap, at M, is forbidden or nearly so: its Kane energy 2|p|²/m is under 0.01 eV. No transition at that point up to 3.0 eV higher has a mean Kane energy of 1 eV.", "Direct absorption that is under 1 per μm, but can still matter in a thick piece, begins at the least direct gap of 2.50 eV.", "Some polarisation reaches 1 per μm at 4.56 eV, and each has done so by 6.17 eV. But they don't all reach it at once until 7.91 eV. By axis, it is first reached at 4.56 eV across c and 6.16 eV along c.", "Up to 9 eV, the mean ε₂, smoothed by 0.1 eV, has a peak of 2.1 at 8.6 eV.", "The mean index doesn't rise from 656 nm to 486, where it is 1.47 and 1.47, so it has no Abbe number.", "Sunlight (AM1.5G) offers 6.3 mA/cm² above the band gap of 2.49 eV, of which a film 500 nm thick on a mirror, with no reflection at its front, absorbs 0.2. With only the radiative loss of a perfect absorber with that gap, a film's efficiency would be 0.4%. That is as uncertain as the absorption near the edge.", "The shift exceeds the gap that it corrects, so the strength of the absorption near the edge is uncertain. Where that absorption is strong, the index is uncertain too, even at long wavelengths. In a magnet one shift for all transitions is crude, and those within an ion's own shell, which colour many such crystals, are missing.", "The remaining notes are on the crystal's structure and ground state.", "The magnetic order is undecided, since the lowest states are too close to rank with confidence.", "Without a U, the gap in r²SCAN of a compound with moments on an open d shell can be several times too narrow."]}, "run_times": {"this_property": ["HSE06 single point with band energies (18 atoms, 3×3×3 k-mesh, bands at 4 k-points, spin-polarised): 30 s on 16 vCPUs (AMD EPYC).", "r²SCAN single point with independent-particle optics (18 atoms, 108 k-points, 157 bands, k·p interpolation between the k-points, spin-polarised): 59 s on 16 vCPUs (Intel Xeon).", "r²SCAN single point with independent-particle optics (18 atoms, 108 k-points, 1 k-point for the optics, 36 empty bands, spin-polarised): 38 s on 16 vCPUs (Intel Xeon).", "Together these used 34 vCPU-minutes."]}}